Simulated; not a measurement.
{"material": "amorphous Ti₀.₈Hf₀.₂O₁.₂₂N₀.₅₂ on Si", "family": "amorphous insulators on silicon, germanium and other cubic channels", "design": {"channel": "Si", "host": "Ti", "guest": "Hf", "share": 0.2, "nitrogen": 0.3}, "what": "one periodic stack of amorphous Ti₀.₈Hf₀.₂O₁.₂₂N₀.₅₂ and Si(001), with two interfaces", "formula": "Hf9Ti36N28O64Si88", "method": "A stack is periodic, with two abrupt interfaces on Si(001), and has no native oxide, interlayer, hydrogen or fixed charge. The insulator has just enough extra anions to take the electrons of the faces' cut bonds. The insulator was melted and quenched between the faces by the learned potential PET-MAD, with every mass set to 25 u, under restraints that keep the channel whole, its back bonds free of anions, the anions apart and the film unpolarised. Then r²SCAN relaxed it for up to about eight steps at one k-point, with the channel's inner planes held, and lined up the two sides by the potentials at their atoms. The insulator's edges are medians over 5 cells of the glass alone, which PET-MAD quenched and r²SCAN relaxed. They are from PBE0 with 1/ε∞ of exact exchange, in one snapshot of PET-MAD's zero-point and 300 K vibrations. The channel's edges are HSE06's at r²SCAN's lattice, with the valence edge raised as spin–orbit coupling raises r²SCAN's. The code is our DFT code, but for the channel's lattice and spin–orbit shift and the glass's ε∞, which are VASP's.", "check_against_measurements": {"summary": "This method failed its check, against internal photoemission from one group on 12 channels and photoemission from seven groups on silicon. Between channels, a change in the insulator's conduction edge over the channel's valence edge was 0.68 eV off (root mean square), where 0.5 was allowed and predicting no change gives 0.70. A change of insulator was 0.69 eV off for electrons, against 0.64, and 0.87 for holes, against 0.92. Without silica, both were about twice as far off as predicting no change. Against internal photoemission, the conduction edges of insulators other than silica lay 0.5 eV too low on silicon, on average, and 0.5 eV too high on germanium. Barriers for holes were 0.7 eV too high on average, and Al₂O₃'s and HfO₂'s on silicon 0.9 to 2.3 eV too high. Nine of the alloy channels weren't compared, SiGe among them. The channel's gap, which the barrier for electrons subtracts, is unchecked, as are the density, the permittivity and the bonds.", "properties": {}}, "caveats": ["The potential feels no long-range field, and it sets where the ions near the interface end up, and so the interface's dipole. Melting eight pairs again in r²SCAN moved their mean barriers by up to 0.7 eV, and the standard errors leave that out.", "A stack has a gap if r²SCAN gives it over 0.3 eV at its one k-point. The others are averaged in, and the mean is unsound if they are the majority.", "By our own rule, a cell is partly crystallised if its cations' strongest Bragg peak is over half a perfect crystal's. Glassy ones have 0.15 to 0.4 of it, and some lie between.", "The hybrid's gaps of these glasses can miss those of real films by about 2 eV either way. Silica's is 9.9 eV against a measured 8.9 (Afanas'ev and Stesmans, 2000)."], "against_photoemission": "This very pair wasn't compared. In the check's TiO₂ on Si, the barrier for holes is 1.13 eV above one group's measured value. Nitrogen moves the valence edge, and this design may miss by another amount.", "this_stack": {"electron_barrier_ev": null, "hole_barrier_ev": null, "r2scan_gap_at_one_k_point_ev": 0.186}, "mean_of_all_stacks": {"electron_barrier_ev": null, "hole_barrier_ev": null, "percent_with_a_gap": 30.0}, "partly_crystallised": false, "strongest_bragg_peak_of_the_cations": 0.222, "mean_atom_of_the_channel_faces": {"bonds_to_insulator_anions": 2.0, "bonds_to_insulator_cations": 0.062, "bonds_along_the_face": 0.0, "share_with_under_four_bonds": 0.0}, "largest_force_left_ev_angstrom": 0.398, "quench_ps": 13.8, "structure_from_learned_potential": {"lattice_angstrom": [[10.88, 0.0, 0.0], [0.0, 10.88, 0.0], [0.0, 0.0, 29.736]], "sites_fractional": [["Si", 0.0193, 0.0259, 0.4537], ["Si", 0.238, 0.2214, 0.4616], ["Si", 0.9953, 0.4945, 0.4608], ["Si", 0.2821, 0.7848, 0.4606], ["Si", 0.4877, 0.9925, 0.4457], ["Si", 0.6578, 0.2045, 0.4634], ["Si", 0.5109, 0.5241, 0.4577], ["Si", 0.7304, 0.7243, 0.4568], ["Si", 0.1273, 0.3717, 0.4169], ["Si", 0.3633, 0.124, 0.4063], ["Si", 0.1256, 0.8742, 0.4131], ["Si", 0.3685, 0.6297, 0.413], ["Si", 0.604, 0.3663, 0.4127], ["Si", 0.8535, 0.1296, 0.4187], ["Si", 0.6324, 0.8725, 0.4095], ["Si", 0.8754, 0.6175, 0.4124], ["Si", 0.9935, 0.2501, 0.3701], ["Si", 0.2428, 0.9944, 0.3636], ["Si", 0.9994, 0.747, 0.3676], ["Si", 0.2468, 0.4984, 0.3683], ["Si", 0.4924, 0.2474, 0.3636], ["Si", 0.7538, 0.0021, 0.3661], ["Si", 0.4988, 0.7488, 0.3659], ["Si", 0.7449, 0.4918, 0.3678], ["Si", 0.125, 0.125, 0.3201], ["Si", 0.375, 0.375, 0.3201], ["Si", 0.125, 0.625, 0.3201], ["Si", 0.375, 0.875, 0.3201], ["Si", 0.625, 0.125, 0.3201], ["Si", 0.875, 0.375, 0.3201], ["Si", 0.625, 0.625, 0.3201], ["Si", 0.875, 0.875, 0.3201], ["Si", 0.0, 0.0, 0.2744], ["Si", 0.25, 0.25, 0.2744], ["Si", 0.0, 0.5, 0.2744], ["Si", 0.25, 0.75, 0.2744], ["Si", 0.5, 0.0, 0.2744], ["Si", 0.75, 0.25, 0.2744], ["Si", 0.5, 0.5, 0.2744], ["Si", 0.75, 0.75, 0.2744], ["Si", 0.125, 0.375, 0.2287], ["Si", 0.375, 0.125, 0.2287], ["Si", 0.125, 0.875, 0.2287], ["Si", 0.375, 0.625, 0.2287], ["Si", 0.625, 0.375, 0.2287], ["Si", 0.875, 0.125, 0.2287], ["Si", 0.625, 0.875, 0.2287], ["Si", 0.875, 0.625, 0.2287], ["Si", 0.0, 0.25, 0.1829], ["Si", 0.25, 0.0, 0.1829], ["Si", 0.0, 0.75, 0.1829], ["Si", 0.25, 0.5, 0.1829], ["Si", 0.5, 0.25, 0.1829], ["Si", 0.75, 0.0, 0.1829], ["Si", 0.5, 0.75, 0.1829], ["Si", 0.75, 0.5, 0.1829], ["Si", 0.125, 0.125, 0.1372], ["Si", 0.375, 0.375, 0.1372], ["Si", 0.125, 0.625, 0.1372], ["Si", 0.375, 0.875, 0.1372], ["Si", 0.625, 0.125, 0.1372], ["Si", 0.875, 0.375, 0.1372], ["Si", 0.625, 0.625, 0.1372], ["Si", 0.875, 0.875, 0.1372], ["Si", 0.0038, 0.9993, 0.0902], ["Si", 0.2546, 0.2465, 0.0908], ["Si", 0.002, 0.5032, 0.0928], ["Si", 0.245, 0.7537, 0.0902], ["Si", 0.5013, 0.002, 0.0892], ["Si", 0.7462, 0.2533, 0.0895], ["Si", 0.5047, 0.5004, 0.0896], ["Si", 0.7461, 0.7525, 0.0906], ["Si", 0.1333, 0.3821, 0.0494], ["Si", 0.3865, 0.1348, 0.0414], ["Si", 0.1244, 0.8772, 0.0396], ["Si", 0.3776, 0.632, 0.0478], ["Si", 0.6279, 0.3796, 0.0392], ["Si", 0.8813, 0.1309, 0.0466], ["Si", 0.624, 0.876, 0.0418], ["Si", 0.8818, 0.6327, 0.0477], ["Si", 0.9905, 0.2812, 0.0043], ["Si", 0.277, 0.9896, 0.9982], ["Si", 0.9723, 0.7699, 0.9942], ["Si", 0.28, 0.4836, 0.0036], ["Si", 0.4825, 0.2854, 0.9879], ["Si", 0.7754, 0.9908, 0.0012], ["Si", 0.4729, 0.7671, 0.9959], ["Si", 0.7873, 0.491, 0.0001], ["N", 0.3758, 0.2455, 0.7969], ["N", 0.4094, 0.6597, 0.6921], ["Ti", 0.6922, 0.1972, 0.9146], ["N", 0.5591, 0.1468, 0.5818], ["Ti", 0.5604, 0.0109, 0.7245], ["Hf", 0.1944, 0.3024, 0.7755], ["O", 0.3079, 0.2387, 0.5115], ["O", 0.2612, 0.297, 0.8916], ["N", 0.7705, 0.6915, 0.6132], ["O", 0.1225, 0.1265, 0.4691], ["Hf", 0.6961, 0.056, 0.6123], ["Ti", 0.6634, 0.4665, 0.8285], ["Ti", 0.8109, 0.3478, 0.5383], ["O", 0.6199, 0.2697, 0.7501], ["O", 0.7711, 0.5657, 0.953], ["Ti", 0.107, 0.5982, 0.9198], ["O", 0.175, 0.5957, 0.6868], ["Ti", 0.7002, 0.9425, 0.9039], ["Ti", 0.9657, 0.194, 0.6043], ["Ti", 0.2794, 0.7344, 0.6577], ["N", 0.9372, 0.5922, 0.6861], ["Ti", 0.2148, 0.9865, 0.7325], ["O", 0.845, 0.1199, 0.6517], ["Ti", 0.902, 0.8254, 0.8282], ["Ti", 0.9484, 0.6759, 0.6286], ["Ti", 0.2375, 0.3146, 0.5755], ["O", 0.0596, 0.2352, 0.9589], ["Ti", 0.4333, 0.1244, 0.5384], ["N", 0.7335, 0.0556, 0.9511], ["O", 0.5463, 0.5724, 0.6056], ["O", 0.239, 0.4684, 0.549], ["N", 0.8694, 0.7456, 0.7624], ["O", 0.1288, 0.6395, 0.7724], ["Ti", 0.0559, 0.4488, 0.6668], ["O", 0.0862, 0.4011, 0.8138], ["O", 0.2551, 0.7546, 0.5149], ["O", 0.6187, 0.2871, 0.8399], ["N", 0.547, 0.0987, 0.4839], ["Ti", 0.9561, 0.915, 0.5567], ["O", 0.5401, 0.0369, 0.7889], ["N", 0.0469, 0.1675, 0.866], ["O", 0.2035, 0.56, 0.9652], ["O", 0.598, 0.8402, 0.7206], ["Ti", 0.2403, 0.2324, 0.6704], ["N", 0.3105, 0.1747, 0.6132], ["O", 0.96, 0.3324, 0.6407], ["Ti", 0.3814, 0.9538, 0.915], ["Ti", 0.6777, 0.5133, 0.6295], ["Hf", 0.737, 0.2445, 0.6959], ["O", 0.9138, 0.4085, 0.4949], ["O", 0.7681, 0.457, 0.5788], ["O", 0.5437, 0.9037, 0.9062], ["O", 0.6883, 0.0782, 0.8674], ["Ti", 0.4532, 0.3285, 0.7505], ["Hf", 0.0376, 0.7333, 0.7214], ["N", 0.9906, 0.7035, 0.9425], ["Ti", 0.2841, 0.6003, 0.7389], ["O", 0.2466, 0.0559, 0.9467], ["Ti", 0.4978, 0.249, 0.6305], ["N", 0.3282, 0.992, 0.55], ["N", 0.6343, 0.348, 0.6496], ["O", 0.8856, 0.3804, 0.9892], ["Hf", 0.1407, 0.6262, 0.5506], ["N", 0.8226, 0.4568, 0.8087], ["O", 0.3763, 0.0335, 0.7291], ["O", 0.4785, 0.465, 0.8701], ["O", 0.0006, 0.4858, 0.8907], ["O", 0.935, 0.6604, 0.8466], ["Ti", 0.3675, 0.8287, 0.5654], ["N", 0.3243, 0.8793, 0.6272], ["O", 0.6228, 0.8827, 0.6241], ["O", 0.6837, 0.2934, 0.5066], ["N", 0.8316, 0.9731, 0.8053], ["O", 0.8312, 0.3848, 0.7171], ["O", 0.8298, 0.8814, 0.6757], ["O", 0.0059, 0.758, 0.565], ["N", 0.1611, 0.1095, 0.7779], ["O", 0.397, 0.2668, 0.6925], ["Ti", 0.5257, 0.6796, 0.736], ["N", 0.3792, 0.8841, 0.9764], ["O", 0.2808, 0.8609, 0.8856], ["Ti", 0.1583, 0.1851, 0.914], ["O", 0.0059, 0.9364, 0.7301], ["O", 0.3905, 0.0866, 0.8664], ["O", 0.8316, 0.1925, 0.5685], ["N", 0.1927, 0.6373, 0.8623], ["N", 0.5342, 0.2411, 0.9343], ["O", 0.8695, 0.8789, 0.9862], ["N", 0.3251, 0.4438, 0.7528], ["Hf", 0.7995, 0.547, 0.7444], ["O", 0.6275, 0.6179, 0.4554], ["Ti", 0.5294, 0.6103, 0.8969], ["N", 0.0385, 0.0197, 0.5982], ["Ti", 0.7021, 0.7812, 0.6638], ["O", 0.7562, 0.7526, 0.5101], ["O", 0.885, 0.2047, 0.8026], ["O", 0.2979, 0.6658, 0.5928], ["Ti", 0.6889, 0.7861, 0.5657], ["N", 0.1588, 0.0659, 0.6748], ["O", 0.8093, 0.3079, 0.9004], ["Hf", 0.7057, 0.1398, 0.8004], ["O", 0.6721, 0.619, 0.6921], ["O", 0.0457, 0.9029, 0.831], ["N", 0.0524, 0.8045, 0.6523], ["O", 0.0743, 0.5912, 0.4904], ["O", 0.3933, 0.8867, 0.4657], ["O", 0.8075, 0.8158, 0.8867], ["N", 0.3752, 0.3888, 0.9787], ["Ti", 0.0732, 0.5735, 0.8275], ["Ti", 0.839, 0.6404, 0.9022], ["Ti", 0.0024, 0.9643, 0.6625], ["Ti", 0.0141, 0.0719, 0.8161], ["O", 0.5187, 0.679, 0.9545], ["O", 0.6151, 0.5437, 0.7708], ["O", 0.9753, 0.9579, 0.4997], ["O", 0.0479, 0.5516, 0.6065], ["Ti", 0.3091, 0.7589, 0.8362], ["O", 0.1264, 0.3294, 0.712], ["O", 0.7878, 0.9353, 0.5685], ["O", 0.2179, 0.8152, 0.7161], ["O", 0.0819, 0.2577, 0.5654], ["O", 0.3956, 0.69, 0.7772], ["Ti", 0.2327, 0.0188, 0.6095], ["N", 0.4689, 0.5115, 0.5114], ["O", 0.4534, 0.7148, 0.8593], ["O", 0.2964, 0.9083, 0.7997], ["O", 0.5259, 0.7932, 0.5509], ["N", 0.6861, 0.5958, 0.8715], ["O", 0.5834, 0.1062, 0.6684], ["O", 0.1978, 0.3733, 0.6346], ["Hf", 0.931, 0.3327, 0.8521], ["Ti", 0.8339, 0.9198, 0.7453], ["Ti", 0.4143, 0.5209, 0.566], ["O", 0.4217, 0.3618, 0.5891], ["Ti", 0.3715, 0.0604, 0.805], ["Hf", 0.4387, 0.2855, 0.8739], ["N", 0.7255, 0.0647, 0.734]]}, "structure_after_r2scan": {"lattice_angstrom": [[10.88, 0.0, 0.0], [0.0, 10.88, 0.0], [0.0, 0.0, 29.736]], "sites_fractional": [["Si", 0.0158, 0.022, 0.4561], ["Si", 0.2368, 0.2108, 0.4623], ["Si", 0.0023, 0.494, 0.458], ["Si", 0.2813, 0.7876, 0.4591], ["Si", 0.4903, 0.9886, 0.4455], ["Si", 0.6661, 0.2056, 0.4626], ["Si", 0.5078, 0.5215, 0.4548], ["Si", 0.7305, 0.7157, 0.4605], ["Si", 0.1297, 0.3638, 0.4167], ["Si", 0.3639, 0.1197, 0.4065], ["Si", 0.1233, 0.8762, 0.4134], ["Si", 0.3669, 0.6314, 0.4124], ["Si", 0.6042, 0.3635, 0.4123], ["Si", 0.8544, 0.127, 0.4195], ["Si", 0.6353, 0.8662, 0.4118], ["Si", 0.8772, 0.6189, 0.4131], ["Si", 0.9935, 0.2471, 0.3697], ["Si", 0.242, 0.9935, 0.3634], ["Si", 0.9992, 0.7477, 0.3672], ["Si", 0.2461, 0.4968, 0.368], ["Si", 0.4911, 0.2455, 0.3634], ["Si", 0.7523, 0.9991, 0.3669], ["Si", 0.4997, 0.7487, 0.3659], ["Si", 0.7455, 0.4924, 0.368], ["Si", 0.125, 0.125, 0.3201], ["Si", 0.375, 0.375, 0.3201], ["Si", 0.125, 0.625, 0.3201], ["Si", 0.375, 0.875, 0.3201], ["Si", 0.625, 0.125, 0.3201], ["Si", 0.875, 0.375, 0.3201], ["Si", 0.625, 0.625, 0.3201], ["Si", 0.875, 0.875, 0.3201], ["Si", 0.0, 0.0, 0.2744], ["Si", 0.25, 0.25, 0.2744], ["Si", 0.0, 0.5, 0.2744], ["Si", 0.25, 0.75, 0.2744], ["Si", 0.5, 0.0, 0.2744], ["Si", 0.75, 0.25, 0.2744], ["Si", 0.5, 0.5, 0.2744], ["Si", 0.75, 0.75, 0.2744], ["Si", 0.125, 0.375, 0.2287], ["Si", 0.375, 0.125, 0.2287], ["Si", 0.125, 0.875, 0.2287], ["Si", 0.375, 0.625, 0.2287], ["Si", 0.625, 0.375, 0.2287], ["Si", 0.875, 0.125, 0.2287], ["Si", 0.625, 0.875, 0.2287], ["Si", 0.875, 0.625, 0.2287], ["Si", 0.0, 0.25, 0.1829], ["Si", 0.25, 0.0, 0.1829], ["Si", 0.0, 0.75, 0.1829], ["Si", 0.25, 0.5, 0.1829], ["Si", 0.5, 0.25, 0.1829], ["Si", 0.75, 0.0, 0.1829], ["Si", 0.5, 0.75, 0.1829], ["Si", 0.75, 0.5, 0.1829], ["Si", 0.125, 0.125, 0.1372], ["Si", 0.375, 0.375, 0.1372], ["Si", 0.125, 0.625, 0.1372], ["Si", 0.375, 0.875, 0.1372], ["Si", 0.625, 0.125, 0.1372], ["Si", 0.875, 0.375, 0.1372], ["Si", 0.625, 0.625, 0.1372], ["Si", 0.875, 0.875, 0.1372], ["Si", 0.0039, 0.9981, 0.0908], ["Si", 0.2552, 0.2465, 0.0913], ["Si", 0.0038, 0.5016, 0.0928], ["Si", 0.2468, 0.7519, 0.0907], ["Si", 0.502, 0.0006, 0.0894], ["Si", 0.7476, 0.253, 0.0903], ["Si", 0.5045, 0.4999, 0.0897], ["Si", 0.7476, 0.7516, 0.0909], ["Si", 0.1352, 0.3808, 0.049], ["Si", 0.3873, 0.1347, 0.0421], ["Si", 0.1246, 0.8747, 0.0409], ["Si", 0.3767, 0.6306, 0.0471], ["Si", 0.6288, 0.3769, 0.0397], ["Si", 0.8825, 0.1309, 0.0477], ["Si", 0.6258, 0.8747, 0.0419], ["Si", 0.885, 0.6334, 0.048], ["Si", 0.9922, 0.2783, 0.0054], ["Si", 0.2765, 0.9877, 0.0021], ["Si", 0.9745, 0.771, 0.9947], ["Si", 0.2796, 0.4822, 0.0031], ["Si", 0.4838, 0.2817, 0.9893], ["Si", 0.7774, 0.991, 0.0031], ["Si", 0.4759, 0.7656, 0.9971], ["Si", 0.7903, 0.4871, 0.0037], ["N", 0.3725, 0.2436, 0.8018], ["N", 0.4109, 0.6508, 0.6906], ["Ti", 0.6935, 0.1957, 0.9143], ["N", 0.5734, 0.1207, 0.5839], ["Ti", 0.5544, 0.9941, 0.7303], ["Hf", 0.1935, 0.2989, 0.7766], ["O", 0.3134, 0.2316, 0.5106], ["O", 0.2638, 0.3002, 0.8993], ["N", 0.7796, 0.6715, 0.6186], ["O", 0.1208, 0.1187, 0.4744], ["Hf", 0.6866, 0.0081, 0.6212], ["Ti", 0.6663, 0.46, 0.8279], ["Ti", 0.8149, 0.3517, 0.5361], ["O", 0.6169, 0.2602, 0.7537], ["O", 0.774, 0.5634, 0.9556], ["Ti", 0.1102, 0.6039, 0.9179], ["O", 0.1826, 0.5867, 0.6828], ["Ti", 0.6899, 0.9386, 0.9087], ["Ti", 0.9656, 0.1718, 0.6011], ["Ti", 0.2845, 0.7151, 0.6536], ["N", 0.9462, 0.5587, 0.6821], ["Ti", 0.2071, 0.9722, 0.7278], ["O", 0.8192, 0.1312, 0.6422], ["Ti", 0.9226, 0.8461, 0.8523], ["Ti", 0.9524, 0.6426, 0.6234], ["Ti", 0.2583, 0.2965, 0.5772], ["O", 0.0573, 0.23, 0.9589], ["Ti", 0.4524, 0.1255, 0.5357], ["N", 0.7311, 0.0561, 0.9526], ["O", 0.5696, 0.5756, 0.593], ["O", 0.243, 0.449, 0.5516], ["N", 0.8372, 0.7283, 0.735], ["O", 0.1191, 0.6259, 0.768], ["Ti", 0.0681, 0.4297, 0.6634], ["O", 0.0831, 0.4013, 0.8139], ["O", 0.251, 0.7557, 0.5138], ["O", 0.6194, 0.2813, 0.8429], ["N", 0.5543, 0.0975, 0.4825], ["Ti", 0.9353, 0.8845, 0.5544], ["O", 0.529, 0.0343, 0.7923], ["N", 0.0587, 0.1862, 0.8641], ["O", 0.202, 0.5529, 0.9625], ["O", 0.5915, 0.827, 0.7265], ["Ti", 0.2416, 0.2167, 0.673], ["N", 0.3307, 0.1587, 0.6208], ["O", 0.9842, 0.3059, 0.6379], ["Ti", 0.3696, 0.9464, 0.9183], ["Ti", 0.6753, 0.4951, 0.6298], ["Hf", 0.7238, 0.2281, 0.6947], ["O", 0.9133, 0.423, 0.4946], ["O", 0.7847, 0.4373, 0.5867], ["O", 0.532, 0.9083, 0.9091], ["O", 0.693, 0.0676, 0.8683], ["Ti", 0.4515, 0.3238, 0.7548], ["Hf", 0.0322, 0.7127, 0.7155], ["N", 0.9949, 0.7091, 0.9408], ["Ti", 0.2807, 0.5949, 0.738], ["O", 0.241, 0.0494, 0.9501], ["Ti", 0.5024, 0.2197, 0.6278], ["N", 0.3357, 0.0006, 0.5497], ["N", 0.6167, 0.3415, 0.653], ["O", 0.889, 0.3794, 0.99], ["Hf", 0.1509, 0.6119, 0.5481], ["N", 0.8238, 0.4533, 0.8066], ["O", 0.37, 0.0102, 0.7308], ["O", 0.4753, 0.4611, 0.8722], ["O", 0.9808, 0.5084, 0.8877], ["O", 0.9358, 0.6886, 0.8344], ["Ti", 0.3585, 0.8311, 0.5611], ["N", 0.2912, 0.8693, 0.6202], ["O", 0.6163, 0.8361, 0.6339], ["O", 0.6822, 0.2921, 0.508], ["N", 0.8623, 0.944, 0.8072], ["O", 0.8247, 0.3632, 0.7137], ["O", 0.8204, 0.9085, 0.6708], ["O", 0.0045, 0.7313, 0.5627], ["N", 0.1671, 0.0983, 0.7787], ["O", 0.3821, 0.2478, 0.7049], ["Ti", 0.5229, 0.6693, 0.7364], ["N", 0.3792, 0.8833, 0.9798], ["O", 0.2813, 0.8312, 0.893], ["Ti", 0.1614, 0.1818, 0.9155], ["O", 0.0081, 0.9109, 0.7287], ["O", 0.3661, 0.0802, 0.8689], ["O", 0.8845, 0.2049, 0.5514], ["N", 0.1885, 0.63, 0.8579], ["N", 0.5359, 0.2376, 0.9349], ["O", 0.8747, 0.8829, 0.987], ["N", 0.3218, 0.4421, 0.7558], ["Hf", 0.7935, 0.5267, 0.7397], ["O", 0.6299, 0.6075, 0.4588], ["Ti", 0.5324, 0.6036, 0.8981], ["N", 0.0144, 0.9888, 0.5971], ["Ti", 0.7288, 0.7533, 0.6712], ["O", 0.7532, 0.7313, 0.5157], ["O", 0.8782, 0.1922, 0.8076], ["O", 0.3105, 0.6505, 0.5902], ["Ti", 0.6706, 0.746, 0.571], ["N", 0.1509, 0.0548, 0.6736], ["O", 0.813, 0.3062, 0.901], ["Hf", 0.6967, 0.1353, 0.8024], ["O", 0.6634, 0.5926, 0.6908], ["O", 0.0594, 0.9382, 0.8564], ["N", 0.0359, 0.7797, 0.6497], ["O", 0.0941, 0.5808, 0.4872], ["O", 0.3939, 0.8874, 0.4683], ["O", 0.7983, 0.8088, 0.8961], ["N", 0.3799, 0.3885, 0.9806], ["Ti", 0.0624, 0.575, 0.8242], ["Ti", 0.8393, 0.6227, 0.9048], ["Ti", 0.996, 0.9398, 0.6593], ["Ti", 0.0228, 0.0722, 0.8198], ["O", 0.5217, 0.6804, 0.9542], ["O", 0.6108, 0.5295, 0.7714], ["O", 0.9638, 0.9446, 0.4997], ["O", 0.0609, 0.5259, 0.6025], ["Ti", 0.315, 0.7501, 0.8399], ["O", 0.1281, 0.3208, 0.7129], ["O", 0.7711, 0.905, 0.5723], ["O", 0.2159, 0.8025, 0.7123], ["O", 0.1278, 0.1877, 0.5773], ["O", 0.3939, 0.6808, 0.7764], ["Ti", 0.2263, 0.0247, 0.6024], ["N", 0.4558, 0.5089, 0.508], ["O", 0.4666, 0.7101, 0.8589], ["O", 0.296, 0.894, 0.8067], ["O", 0.5212, 0.8004, 0.5531], ["N", 0.6908, 0.5845, 0.8725], ["O", 0.5733, 0.0895, 0.6721], ["O", 0.2196, 0.3606, 0.6357], ["Hf", 0.9293, 0.3299, 0.8508], ["Ti", 0.8384, 0.9035, 0.7461], ["Ti", 0.4217, 0.5053, 0.5637], ["O", 0.4375, 0.3329, 0.5805], ["Ti", 0.3528, 0.0546, 0.8069], ["Hf", 0.4346, 0.2826, 0.8763], ["N", 0.7226, 0.0491, 0.7389]]}, "definitions": "The barrier for holes is the channel's valence edge less the insulator's, and that for electrons is the insulator's conduction edge less the channel's. By our own rule, the glass's valence edge passes over one filled level for every 20 anions, which in oxides usually puts it 0.2 to 0.7 eV under the highest, and with nitrogen can put it further. Its conduction edge passes over up to as many empty levels that are spread over fewer than ten atoms.", "notes_on_the_results": {"why_null": "Most of this design's stacks have no gap, so charge can cross their interfaces and pin the line-up. The mean barriers are left null, as are those of each stack with no gap."}, "run_times": ["r²SCAN and HSE06 on the channel's crystal in our DFT code (8 atoms): 26 s on 16 vCPUs (Intel Xeon).", "melt, quench and vibrations of the glass with PET-MAD, 6 runs (107 atoms): 1,884 to 1,922 s each on 4 vCPUs (AMD EPYC).", "r²SCAN relaxation of the glass in our DFT code, with no result: 953 s on 16 vCPUs (Intel Xeon).", "r²SCAN relaxation of the glass in our DFT code, 5 runs (107 atoms): 453 to 634 s each on 16 vCPUs (Intel Xeon).", "levels of the glass in our DFT code, once with HSE06 and twice with dielectric-dependent PBE0, 5 runs (107 atoms): 403 to 906 s each on 16 vCPUs (AMD EPYC, Intel Xeon).", "melt and quench of the insulator on the channel with PET-MAD, 10 runs (225 atoms): 526 to 1,577 s each on 16 vCPUs (AMD EPYC, Intel Xeon).", "r²SCAN relaxation of the stack in our DFT code, 10 runs (225 atoms): 147 to 500 s each on 16 vCPUs (Intel Xeon)."]}